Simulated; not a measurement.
{"formula": "SrNi2Cu3", "space_group": "P6/mmm", "property": "electric field gradients and quadrupole couplings", "method": {"name": "r²SCAN", "program": "our DFT code", "known_error": "In our tests on 74 crystals, 83 quadrupole couplings of various elements lay typically 10% from the measured ones, and within 25% four times in five, though small ones can be far off."}, "notes": ["The gradients are for atoms at rest. Vzz is the tensor's principal value of largest size. A coupling is the size of eQVzz/h, for the isotope's tabulated quadrupole moment Q (Stone, IAEA, INDC(NDS)-0833, 2021).", "The gradient at Ni is less sure than the known error says. In our repeats of gradients over 0.3 × 10²¹ V/m² that passed our other checks, our DFT code's and VASP's sizes differed by over a quarter at 17 of 48 sites of Ni and 12 of 44 of Ir, against 4% of all others."], "caution": "Some of these results are doubtful; see the notes after them.", "values": {"sites": {"Sr": {"Vzz_1e21_V_per_m2": 6.16, "asymmetry": 0.0, "isotope": "87Sr", "quadrupole_coupling_size_MHz": 45.4, "highest_NQR_line_MHz": 7.57}, "Ni": {"Vzz_1e21_V_per_m2": -1.76, "asymmetry": 0.0, "isotope": "61Ni", "quadrupole_coupling_size_MHz": 6.89, "highest_NQR_line_MHz": 3.44}, "Cu": {"Vzz_1e21_V_per_m2": 4.93, "asymmetry": 0.62, "Vzz_axis": "at right angles to c", "isotope": "63Cu", "quadrupole_coupling_size_MHz": 26.2, "highest_NQR_line_MHz": 13.9}}}, "structure": {"cell": {"a": 5.105, "c": 3.945}, "sites": [["Sr", "1a", 0, 0, 0], ["Ni", "2c", "1/3", "2/3", 0], ["Cu", "3g", 0.5, 0, 0.5]], "relaxed_in": "r²SCAN", "starting_structure": "a calculated one from the Open Quantum Materials Database"}, "ground_state": {"method": "r²SCAN", "program": "our DFT code", "energy_above_hull_meV_per_atom": 37, "magnetic_order": "none"}, "notes_on_the_results": {"notes": ["By Löwdin's projections, Cu's d orbitals hold 9.75 electrons, and dxy + dx²−y² − (dxz + dyz)/2 − dz² is −0.03, with z along the axis of Vzz. These counts move charge from anions to cations, so they compare only between sites with like neighbours, and to about 0.03 electron. A positive imbalance makes Vzz more positive, but uneven p orbitals, which aren't counted, often outweigh it.", "At Sr and Ni, a coarser mesh of k-points may change the gradient by up to a quarter, or by 0.04 × 10²¹ V/m² where it is small."]}, "run_times": {"this_property": ["Our DFT code, r²SCAN single point with electric field gradients, 2 runs (6 atoms): 25 s (2,704 k-points) and 40 s (5,376 k-points) on 4 vCPUs (AMD EPYC).", "Our DFT code, r²SCAN single point (6 atoms, 1,300 k-points): 21 s on 4 vCPUs (AMD EPYC).", "Together these used 5.7 vCPU-minutes."]}}